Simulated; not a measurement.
{"formula": "Cs3Sm2TmSe6", "space_group": "C2/m", "property": "refractive index and optical absorption", "method": {"name": "r²SCAN+rVV10 by independent particles, moved to HSE06's gap, without excitons, local fields, phonons or spin–orbit coupling", "program": "our DFT code", "known_error": "We have no test with 4f electrons held in the core, and in our tests on 54 other crystals with direct gaps over 1.2 eV, it missed the refractive index measured below the gap by 3% on average."}, "notes": ["The 4f electrons of Sm and Tm are held in the core, so every transition from or to them is missing, and the real crystal can absorb light below these onsets.", "The onsets share the error of HSE06's gap. In our tests on six semiconductors with 4f electrons in the core, HSE06's gap was narrower than the measured one, mostly an edge of absorption, by 0.35 eV on average and by up to 0.6.", "Coordinates of k are in the reciprocal axes of the conventional cell.", "The remaining notes are on the crystal's structure and ground state.", "Sm and Tm are calculated as trivalent, with their 4f electrons held in the core, so those moments and levels are left out. Their PAW files are pslibrary's, regenerated with an added f projector that was set by agreement with VASP.", "Sm's empty 4f level may really lie below the conduction band, and narrow the gap. Tm's empty 4f level may really lie below the conduction band, and narrow the gap.", "The gap in r²SCAN+rVV10 is usually too narrow, unless a real 4f level lies inside it."], "values": {"refractive_index_at_long_wavelengths": 2.29, "electronic_permittivity": 5.23, "refractive_index_at_589_nm": 2.44, "refractive_index_at_589_nm_by_polarisation": {"perpendicular to the ab plane": 2.36, "along b": 2.47, "along a": 2.47}, "birefringence_at_long_wavelengths": 0.078, "birefringence_at_589_nm": 0.111, "abbe_number": 10, "onset_of_direct_absorption_at_1_per_μm_eV": 3.24, "onset_above_band_gap_eV": 0.68, "onset_of_direct_absorption_at_10_per_μm_eV": 3.33, "direct_absorption_at_589_nm_per_μm": 0, "efficiency_of_an_ideal_solar_cell_0.5_μm_thick_by_direct_absorption_percent": 2.1}, "structure": {"cell": {"a": 7.35, "b": 12.73, "c": 8.674, "beta": 106.41}, "sites": [["Cs", "2a", 0, 0, 0], ["Cs", "4g", 0, 0.331, 0], ["Sm", "4h", 0, 0.1665, 0.5], ["Tm", "2d", 0, 0.5, 0.5], ["Se", "4i", 0.2381, 0, 0.6888], ["Se", "8j", 0.225, 0.3375, 0.6877]], "relaxed_in": "r²SCAN+rVV10", "starting_structure": "a calculated one from the Alexandria database"}, "ground_state": {"method": "r²SCAN+rVV10", "program": "our DFT code", "energy_above_hull_meV_per_atom": 3, "magnetic_order_without_4f_moments": "none"}, "notes_on_the_results": {"notes": ["Every transition is moved up by 0.52 eV, which makes the least direct gap 3.00 eV, as in HSE06. The band gap in HSE06 is 2.56 eV, and without phonons nothing is absorbed between the two.", "The transition across r²SCAN+rVV10's least direct gap, at a point near k = (0.5, 0.39, −0.5), is forbidden or nearly so: its Kane energy 2|p|²/m is under 0.01 eV. The first transition at that point whose mean Kane energy is 1 eV or more lies 0.29 eV higher.", "The polarisations' onsets lie close together: their spread, from where one reaches 1 per μm to where all do, is 0.01 eV.", "Up to 10 eV, the mean ε₂, smoothed by 0.1 eV, has peaks of 7.3 at 4.0 eV and 8.8 at 7.0 eV.", "Sunlight (AM1.5G) offers 5.5 mA/cm² above the band gap of 2.56 eV, of which a film 500 nm thick on a mirror, with no reflection at its front, absorbs 1.0 by direct transitions. With only the radiative loss of a perfect absorber with that gap, a film's efficiency would be 2.1%. With so indirect a gap a real film also absorbs with a phonon's help, as silicon does, and could be far more efficient."]}, "run_times": {"this_property": ["Our DFT code, HSE06 single point with band energies (12 atoms, 3×3×3 k-mesh, bands at 6 k-points): 2.2 min on 16 vCPUs (AMD EPYC).", "Our DFT code, r²SCAN+rVV10 single point with independent-particle optics (12 atoms, 48 k-points, 161 bands, k·p interpolation between the k-points): 3.2 min on 4 vCPUs (Intel Xeon).", "Our DFT code, r²SCAN+rVV10 single point with independent-particle optics (12 atoms, 48 k-points, 1 k-point for the optics, 39 empty bands): 65 s on 4 vCPUs (Intel Xeon).", "Together these used 53 vCPU-minutes."]}}